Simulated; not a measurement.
{"formula": "Li2CdSn", "space_group": "Fm-3m", "property": "orbital make-up of the electronic states", "method": {"name": "r²SCAN, with Löwdin's projections of the states", "program": "our DFT code", "known_error": "In our tests on 61 crystals, our DFT code and VASP agreed within 0.05 eV on a centre and 1 point on a share nine times in ten, but another choice of orbitals often changes a share by 10 to 60% of itself, and typically moves a centre by 0.1 eV, or by 0.3 for an early metal's d and 0.7 for a metal's p."}, "notes": ["Our DFT code projects the states on free atoms' orbitals, made orthogonal by Löwdin's method, and our own script averages over energy, so counts and shares are approximate.", "A shell's centre is the mean energy of the middle 80% of its filled states, over all its element's atoms, and its marks are the means around their 10% and 90% points. Its count includes its share of the bonds, so a formally empty shell has one too.", "In our tests against measurement (in arXiv:1505.05245 and arXiv:2007.11150), r²SCAN put the d states of Zn and Cd 1.6 to 3.2 eV too high.", "Energies are from the Fermi level, and states are counted down to −17 eV. A shell may have gaps between its marks, so its centre is a mean and needn't be a level. Weight in a distant band can pull a mark far out, and the centre too.", "Densities of states are of both spins, and are converged to about 5%, except beside narrow peaks and in dips. Those at the Fermi level are averaged over about 0.1 eV, so beside a steep edge they take in its tail.", "The rest of the states lies in shells that aren't named, such as most elements' outer s, or in no orbital, as between the atoms. Most metals' empty p shells aren't projected on, so their neighbours' counts and shares take in part of that weight.", "These states are calculated without spin–orbit coupling, which would split Sn 5p.", "The remaining notes are on the crystal's structure and ground state.", "A real form can lie above another if it is made at high pressure or temperature. DFT can also misrank two forms, as r²SCAN puts rutile above anatase, and hcp Co above bcc."], "values": {"filled_shells": {"Cd 4d": {"electrons_per_atom": 10.0, "centre_eV": -9.22, "lower_mark_eV": -9.4, "upper_mark_eV": -9.2}, "Sn 5s": {"electrons_per_atom": 1.6, "centre_eV": -7.19, "lower_mark_eV": -9.1, "upper_mark_eV": -3.2}, "Sn 5p": {"electrons_per_atom": 3.9, "centre_eV": -2.18, "lower_mark_eV": -4.6, "upper_mark_eV": -0.5}}, "states_at_the_fermi_level_per_eV_per_atom": 0.3, "mean_states_per_eV_per_atom_in_ranges_from_the_fermi_level": {"−1.5 to 0 eV": 0.31, "−0.3 to 0 eV": 0.29, "0 to 0.3 eV": 0.3, "0 to 1.5 eV": 0.22}, "shares_at_the_fermi_level_percent": {"Sn 5p": 69, "Sn 5s": 3, "Cd 4d": 1, "the rest": 28}, "states_at_the_fermi_level_per_eV_per_atom_of_its_element": {"Cd 4d": 0.012, "Sn 5s": 0.034, "Sn 5p": 0.82}}, "structure": {"cell": {"a": 6.677}, "sites": [["Li", "8c", 0.25, 0.25, 0.25], ["Cd", "4a", 0, 0, 0], ["Sn", "4b", 0.5, 0.5, 0.5]], "relaxed_in": "r²SCAN", "starting_structure": "a calculated one from the Materials Project"}, "ground_state": {"method": "r²SCAN", "program": "our DFT code", "energy_above_hull_meV_per_atom": 39, "magnetic_order": "none"}, "notes_on_the_results": {"notes": ["Within 1.5 eV of the Fermi level the density of states, per eV and atom and averaged over about 0.1 eV, is highest (0.35) at the lower end of that range. Within 1.5 eV of the Fermi level it is lowest (0.15) at +0.65 eV.", "The remaining notes are on the crystal's structure and ground state.", "The crystal lies 39 meV per atom above another structure of this formula, one built by analogy with a form of Li₂ZnSn, in space group F-43m."]}, "run_times": {"this_property": ["Our DFT code, r²SCAN single point with density of states (4 atoms, 9×9×9 k-mesh, 17×17×17 k-mesh for the density of states): 10 s on 4 vCPUs (AMD EPYC)."]}}